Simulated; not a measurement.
{"formula": "MgIrIn4", "space_group": "I4/mcm", "property": "orbital make-up of the electronic states", "method": {"name": "r²SCAN, with Löwdin's projections of the states", "program": "our DFT code", "known_error": "In our tests on 61 crystals, our DFT code and VASP agreed within 0.05 eV on a centre and 1 point on a share nine times in ten, but another choice of orbitals often changes a share by 10 to 60% of itself, and typically moves a centre by 0.1 eV, or by 0.3 for an early metal's d and 0.7 for a metal's p."}, "notes": ["Our DFT code projects the states on free atoms' orbitals, made orthogonal by Löwdin's method, and our own script averages over energy, so counts and shares are approximate.", "A shell's centre is the mean energy of the middle 80% of its filled states, over all its element's atoms, and its marks are the means around their 10% and 90% points. Its count includes its share of the bonds, so a formally empty shell has one too.", "Energies are from the Fermi level, and states are counted down to −12 eV, or −17 for In 5s and In 5p. A shell may have gaps between its marks, so its centre is a mean and needn't be a level. Weight in a distant band can pull a mark far out, and the centre too.", "Densities of states are of both spins, and are converged to about 5%, except beside narrow peaks and in dips. Those at the Fermi level are averaged over about 0.1 eV, so beside a steep edge they take in its tail.", "The rest of the states lies in shells that aren't named, such as most elements' outer s, or in no orbital, as between the atoms. Most metals' empty p shells aren't projected on, so their neighbours' counts and shares take in part of that weight.", "These states are calculated without spin–orbit coupling, which would split In 5p and Ir 5d."], "caution": "The crystal's structure or ground state is in some doubt; see the notes after the results.", "values": {"filled_shells": {"Ir 5d": {"electrons_per_atom": 8.3, "centre_eV": -2.56, "lower_mark_eV": -4.2, "upper_mark_eV": -1.1}, "In 5s": {"electrons_per_atom": 1.2, "centre_eV": -5.47, "lower_mark_eV": -8.9, "upper_mark_eV": -1.6}, "In 5p": {"electrons_per_atom": 2.1, "centre_eV": -3.3, "lower_mark_eV": -7.6, "upper_mark_eV": -0.5}}, "states_at_the_fermi_level_per_eV_per_atom": 0.4, "mean_states_per_eV_per_atom_in_ranges_from_the_fermi_level": {"−1.5 to 0 eV": 0.49, "−0.3 to 0 eV": 0.44, "0 to 0.3 eV": 0.4, "0 to 1.5 eV": 0.27}, "shares_at_the_fermi_level_percent": {"In 5p": 59, "Ir 5d": 16, "In 5s": 16, "the rest": 8}, "states_at_the_fermi_level_per_eV_per_atom_of_its_element": {"Ir 5d": 0.39, "In 5s": 0.096, "In 5p": 0.36}}, "structure": {"cell": {"a": 6.954, "c": 10.753}, "sites": [["Mg", "4c", 0, 0, 0], ["Ir", "4a", 0, 0, 0.25], ["In", "16l", 0.1564, 0.6564, 0.1432]], "relaxed_in": "r²SCAN", "starting_structure": "a calculated one from the Open Quantum Materials Database"}, "ground_state": {"method": "r²SCAN", "program": "our DFT code", "energy_above_hull_meV_per_atom": 0, "magnetic_order": "none"}, "notes_on_the_results": {"notes": ["Within 1.5 eV of the Fermi level the density of states, per eV and atom and averaged over about 0.1 eV, is highest (0.66) at −1.00 eV. Within 1.5 eV of the Fermi level it is lowest (0.10) at +0.95 eV.", "The remaining notes are on the crystal's structure and ground state.", "Learned potentials relaxed some other structures of this formula and put them higher, and DFT didn't calculate them, so one may still be lower."]}, "run_times": {"this_property": ["Our DFT code, r²SCAN single point with density of states (12 atoms, 7×7×7 k-mesh, 12×12×12 k-mesh for the density of states): 29 s on 16 vCPUs (AMD EPYC)."]}}